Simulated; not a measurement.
{"formula": "Ag5Pb2O6", "space_group": "P-31m", "property": "surface energy and work function", "of": {"face": "(0 0 0 1)", "termination": "half a plane of Pb, with 3 O at 1.24 Å beneath it as cut"}, "method": {"name": "r²SCAN on a slab", "program": "dft", "known_error": "In our r²SCAN tests, work functions were 0.2 eV too low on average and up to 0.7 (37 faces of 16 crystals), and five elements' mean surface energies within 21% of measurement; compounds' are untested."}, "notes": ["The surface stress is rough: in our test on one face of a metal, it went from 0.8 to 1.9 N/m with the mesh and the thickness.", "The cut leaves half of one plane on each side, and a face that ends in a whole plane can have very different values.", "The cut breaks 19.6 Pb–O (2.24 Å) bonds per nm², for the two new faces together.", "The slab is bare and stoichiometric. A learned potential (PET-OMat) chose its cut and starting positions, from which r²SCAN relaxed it. A reconstruction may have been missed, and no other thickness was tried.", "The values leave out spin–orbit coupling."], "values": {"surface_energy_J_per_m2": 1.02, "work_function_eV": 4.76, "tensile_surface_stress_averaged_over_directions_N_per_m": 1.0, "outer_atoms_move_out_from_slab_middle_A": {"Pb": -0.16}}, "structure": {"cell": {"a": 5.947, "c": 6.469}, "sites": [["Ag", "2e", 0, 0, 0.2253], ["Ag", "3f", 0.5, 0, 0], ["Pb", "2d", "1/3", "2/3", 0.5], ["O", "6k", 0.3783, 0, 0.3086]], "relaxed_in": "r²SCAN", "starting_structure": "a measured one from the Crystallography Open Database", "slab": {"atoms": 52, "thickness_A": 12.9, "surface_cell": {"a": 5.95, "b": 10.3, "gamma": 90.0}}}, "ground_state": {"method": "r²SCAN", "program": "dft", "energy_above_hull_meV_per_atom": 0, "magnetic_order": "none"}, "run_times": {"this_property": ["The learned potential PET-OMat, first guess at the structure, which DFT may not use (13 atoms): 7 s on 4 vCPUs (Intel Xeon).", "The learned potential PET-OMat, screening and relaxations of candidate slabs, 3 runs (at most 112 atoms): from 66 s (1 face) to 5.0 min (12 faces) on 16 vCPUs, summing to 8.4 min.", "r²SCAN relaxation in a fixed cell, 3 runs (cell with vacuum): from 37 s (26 atoms, 42 k-points, 5 steps) to 1.9 min (52 atoms, 24 k-points, 6 steps) on 16 vCPUs (AMD EPYC), summing to 3.8 min.", "r²SCAN single point, 6 runs: from 36 s (13 atoms, 1,188 k-points) to 2.3 min (52 atoms, 54 k-points, cell with vacuum) on 16 vCPUs (AMD EPYC), summing to 7.1 min.", "Together these used 5.2 vCPU-hours.", "These runs were for 3 cuts of its faces together."]}}